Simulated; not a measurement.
{"formula": "RbSn2(PO4)3", "space_group": "R-3", "property": "point defect", "of": {"defect": "F on O's site", "site": ["O", "18f", 0.0299, 0.8265, 0.0955]}, "method": {"name": "HSE06 supercell at one k-point, with the atoms held where r²SCAN left them after a search in PBEsol, and corrected for its size", "program": "VASP 6.6.1, with our DFT code for the band gap and the permittivities, and pydefect 0.10.1 for the correction"}, "notes": ["VASP then ran HSE06 on three of the defect's structures and on the perfect cell, with the atoms held. Those are the states that were stable in r²SCAN or might become so, and the hybrid hasn't tested any other charge. The valence-band top is the perfect cell's highest level, moved by r²SCAN's step from its k-point to the true top, and the gap of 5.7 eV is HSE06's by our DFT code. These values leave out spin–orbit coupling, which hardly changes the ground state's gap.", "Only the nearest neighbours are listed, so longer bonds may be left out.", "The remaining notes are on the crystal's structure and ground state.", "The gap in r²SCAN is typically 20 to 30% too narrow, by our tests."], "caution": "Some of these results are doubtful; see the notes after them.", "values": {"host_band_gap_eV": 5.7, "stable_charges": [1, -1], "further_charges_may_be_stable": true, "transition_levels": [{"charges": "+1/-1", "above_valence_band_eV": 4.54, "below_conduction_band_eV": 1.16}]}, "structure": {"cell": {"a": 8.332, "c": 24.115}, "sites": [["Rb", "3a", 0, 0, 0], ["Rb", "3b", 0, 0, 0.5], ["Sn", "6c", 0, 0, 0.1493], ["Sn", "6c", 0, 0, 0.3443], ["P", "18f", 0.0017, 0.2894, 0.2505], ["O", "18f", 0.0299, 0.8265, 0.0955], ["O", "18f", 0.0392, 0.2174, 0.1965], ["O", "18f", 0.0743, 0.8557, 0.3964], ["O", "18f", 0.0896, 0.8593, 0.7042]], "relaxed_in": "r²SCAN", "starting_structure": "a measured one from the Crystallography Open Database"}, "ground_state": {"method": "r²SCAN", "program": "our DFT code", "energy_above_hull_meV_per_atom": 0, "magnetic_order": "none"}, "notes_on_the_results": {"notes": ["Charges from +1 to −1 were calculated, in a supercell of 108 atoms whose images lie 9.4 Å apart. There, at one mean-value k-point, away from Γ, VASP relaxed twelve defect structures with PBEsol, and then, with r²SCAN, the best at each charge that the defect held. A relaxation stops, often at its first step in the second functional, once it is predicted to gain under 4 meV more in the first or 8 meV in the second, and that gain is counted. One that runs out of steps may have up to 50 meV left. The size correction (after Kumagai and Oba) uses a static permittivity of 6.7. Of three sites it is on the one that is lowest at a charge of +1, by 0.07 and 0.15 eV in PBEsol. Its other charges were started only there, and on another site its levels may differ. Of the four sites that O has, only three were calculated.", "As the Fermi level rises through the gap, the defect's charge goes from +1 to −1. (+1/−1) lies 4.54 eV above the valence-band top and 1.16 eV below the conduction-band bottom. It takes more than one electron at once, but there the charge 0 lies 0.01 eV higher, so near that a negative U isn't shown.", "Counting from the valence-band top, the study from r²SCAN's energies, in the same gap, has (+1/0) at 4.53 eV; (0/−1) at 4.54 eV.", "At a charge of +1, it has 1 P at 1.62 Å, where O had 1 P at 1.53 Å and 1 Sn at 2.05 Å (of which 1 Sn is now 2.37 Å away). At a charge of −1, it has 1 P at 1.56 Å, where O had 1 P at 1.53 Å and 1 Sn at 2.05 Å (of which 1 Sn is now 2.74 Å away), and lies 0.8 Å off the site.", "HSE06 often makes so wide a gap too narrow, by a few tenths of an eV or, in the widest, by over 2 eV, so levels may lie further from one edge or both than is given, and one just inside the true gap may be missed."], "on_the_method": {"known_error": "Twenty donors' levels were 0.13 eV from measured ones on average, but the eight deeper than 0.1 eV were 0.3 off and the worst 1.2."}}, "run_times": {"this_property": ["Our DFT code, r²SCAN single point (36 atoms, 25 k-points): 11 s on 4 vCPUs (AMD EPYC).", "Our DFT code, HSE06 single point (36 atoms, 16 k-points): 59 s on 16 vCPUs (AMD EPYC).", "Our DFT code, r²SCAN single point with band energies (36 atoms, 50 k-points, bands at 4 k-points): 9 s on 16 vCPUs (AMD EPYC).", "Our DFT code, r²SCAN DFPT Γ-point phonons, permittivity and Born charges with their ground state (36 atoms, 25 k-points, further k-points of its own for the field's response): 83 s on 16 vCPUs (AMD EPYC).", "pydefect, finite-size charge corrections, 13 runs: 2 to 4 s each on 4 vCPUs, summing to 34 s.", "Its runs, timed or not, include those on the perfect crystal, and the semilocal search for the defect's structures."]}}